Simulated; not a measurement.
{"material": "amorphous SiO₂/largely crystalline HfO₂ with an oxide layer of 50% Ac and 50% Zr", "family": "dipole layers between amorphous silica and largely crystalline hafnia", "design": {"dopant": "Zr", "codopant": "Ac", "share": 50}, "added_cations_1e14_per_cm2": {"Ac": 3.63, "Zr": 3.63}, "method": "Learned potentials made this structure. NEP89 quenched the two films, and PET-MAD relaxed them, and then, with every mass set to 25 u, melted the middle of the stack at 5000 K, held it at 3200 K for 4.5 ps, cooled it to 1400 K in 9 ps and then to 100 K, and relaxed it. r²SCAN at 500 eV (PAW, Γ point, dipole correction) then relaxed it for up to 12 steps, towards 0.12 eV/Å. Atoms tagged 0 stayed where the potentials put them, and those tagged 2 moved as one body. The undoped stacks' and crystalline oxides' values were calculated beforehand in the DFT code, with the same PAW files. A threshold shift is the vacuum step of a blank, which is the same stack with a layer of HfO₂, less this stack's.", "check_against_measurements": "This method missed its check: for six elements, differences between mean shifts were 0.32 V off, where 0.25 was allowed and predicting no change gives 0.44. That supports a large change's direction, and not its size. The other quantities are unchecked. No measured shift was compared for Ac. No measured shift was compared for Zr.", "limits": "There is no silicon channel, gate metal or fixed charge, and the layer was put at the interface by hand. The potentials have no explicit long-range electrostatics. PET-MAD's energies favour large dipoles more than r²SCAN's do, so it probably exaggerates differences between layers. The slab's free faces can set its gap. The melt's height is fixed by an assumed volume for each oxide, which the added thickness mostly repeats.", "note": "This is one small glass. Its step scatters from glass to glass by 0.6 to 1.2 V, depending on the layer, so only the mean of many is a prediction. A state's shares are as the DFT code divides it among the atoms, and another division would give other shares.", "zero_of_the_shifts": "The blank only adds HfO₂ to HfO₂, which should shift nothing, yet its vacuum step lies 0.26 ± 0.05 V from that of the stack with no layer, for an unknown cause. So the zero of these shifts is unsure by about that much, and those from the blank were mostly more negative than the measured ones.", "threshold_shift_of_all_cells_V": {"mean": -0.488, "standard_error": 0.071, "cells": 126, "mean_from_the_stack_with_no_layer": -0.225}, "r2SCAN": {"vacuum_step_hafnia_less_silica_eV": -1.512, "slab_gap_eV": 4.067, "highest_filled_state_shares": {"O": 0.93, "Si": 0.04, "Hf": 0.01, "Zr": 0.0, "Ac": 0.02}, "lowest_empty_state_shares": {"O": 0.39, "Si": 0.0, "Hf": 0.61, "Zr": 0.0, "Ac": 0.0}, "threshold_shift_V": 0.05, "largest_force_left_eV_per_angstrom": 0.063, "dopants": {"Ac": {"effective_coordination_number": 5.48, "oxygen_bond_angstrom": 2.509, "share_of_its_oxygens_on_Si": 0.32, "share_of_its_oxygens_on_Hf": 0.68}, "Zr": {"effective_coordination_number": 5.43, "oxygen_bond_angstrom": 2.065, "share_of_its_oxygens_on_Si": 0.52, "share_of_its_oxygens_on_Hf": 0.48}}, "Si_O_Si_bridges": 41, "oxygens_on_one_Si": 14, "O_O_bonds": 0}, "structure_from_the_learned_potentials": {"cell_angstrom": [10.5, 10.5, 30.0], "elements": "O Si O O O O O O O O O O O Si Si Si O O Si Si O O O O Si Si O Si Si O Si O Si O O O O Si O Si Si O O O Si O O O O O Si O O O O O O O Si O Si O Si O O Si Si Si Si O O O Hf O O Hf Hf O O O O O O O O O O O O Hf O O O Hf O Hf O O O O O O Hf O Hf O O Hf Hf Hf O O Hf O O O Hf Hf O O O O Hf O Hf Hf O Hf O Hf O Hf O O Hf Hf O O O Hf O O O Hf O O O O O Zr Ac Zr Ac O Zr O O O O O O Ac O Zr Ac O", "tags": "0110011100010000110011011111000110010011100000101001011000011110001100111112112222211121222111121121222111221121222211221121212211222112221112121111111111111111111111", "positions_angstrom": [[9.02, 7.674, 6.316], [7.849, 7.886, 12.419], [3.088, 7.773, 11.2], [6.569, 7.898, 8.926], [5.704, 0.952, 7.967], [9.256, 7.924, 13.227], [6.416, 4.051, 11.85], [3.736, 2.795, 12.363], [7.184, 9.766, 6.378], [5.627, 4.313, 5.75], [6.888, 3.154, 7.634], [0.419, 4.859, 12.689], [9.786, 10.264, 6.275], [10.114, 6.482, 6.654], [3.222, 9.884, 6.596], [6.782, 3.162, 6.006], [7.374, 6.31, 12.5], [9.239, 9.341, 18.344], [4.653, 4.762, 7.015], [9.652, 3.538, 6.29], [5.552, 6.189, 10.584], [2.078, 5.979, 14.381], [3.261, 10.345, 8.148], [5.846, 2.314, 10.022], [5.947, 5.547, 12.017], [1.952, 7.769, 10.024], [1.682, 9.398, 9.929], [0.946, 4.865, 14.285], [9.175, 4.836, 8.912], [6.327, 1.685, 5.516], [5.993, 0.391, 6.444], [3.573, 10.152, 12.471], [10.417, 8.858, 13.828], [0.166, 2.249, 6.149], [3.303, 5.57, 6.591], [2.655, 1.572, 10.151], [5.41, 5.811, 7.981], [2.508, 6.942, 7.008], [3.87, 8.088, 13.679], [6.753, 1.305, 10.966], [7.603, 8.999, 9.592], [2.224, 7.022, 8.6], [3.272, 8.268, 6.516], [9.987, 6.098, 8.246], [8.67, 9.215, 6.806], [1.891, 0.118, 5.975], [8.245, 8.254, 10.888], [4.352, 3.371, 7.852], [5.86, 1.173, 12.434], [10.084, 5.055, 5.844], [0.534, 0.724, 6.678], [9.874, 4.537, 10.383], [1.067, 7.062, 6.296], [9.998, 10.428, 13.772], [8.153, 1.904, 11.411], [8.748, 9.251, 8.428], [8.274, 3.358, 5.434], [9.363, 3.619, 7.874], [5.638, 2.512, 8.441], [1.174, 2.084, 12.247], [4.922, 2.243, 13.336], [4.852, 5.708, 13.171], [0.769, 5.102, 11.094], [4.597, 10.316, 5.876], [0.81, 0.624, 8.308], [6.348, 6.304, 9.181], [2.43, 2.622, 11.394], [2.887, 8.709, 12.505], [2.168, 0.381, 9.197], [7.698, 5.417, 9.176], [6.683, 8.796, 13.046], [0.906, 6.666, 10.709], [1.885, 7.561, 20.382], [10.064, 5.075, 15.064], [9.122, 4.02, 18.803], [2.045, 0.773, 24.133], [6.04, 5.498, 20.569], [0.578, 5.91, 20.391], [3.794, 7.172, 24.564], [3.794, 9.979, 24.505], [7.293, 9.98, 24.513], [7.296, 1.922, 24.564], [3.795, 4.729, 24.51], [5.318, 7.112, 19.286], [9.449, 2.41, 14.82], [7.276, 3.809, 20.935], [9.035, 4.776, 22.557], [2.869, 5.857, 19.444], [9.044, 7.497, 22.749], [9.044, 0.775, 24.135], [5.543, 10.024, 22.552], [3.804, 3.519, 20.921], [3.172, 6.982, 16.726], [5.41, 9.042, 20.12], [0.203, 8.506, 20.932], [2.045, 6.024, 24.137], [3.704, 8.249, 20.989], [1.479, 0.993, 15.782], [9.034, 10.024, 22.551], [3.804, 3.875, 16.944], [7.293, 4.731, 24.518], [5.544, 4.775, 22.556], [5.546, 0.774, 24.137], [0.405, 0.525, 20.088], [2.202, 2.695, 16.89], [5.37, 5.763, 16.135], [3.795, 1.92, 24.563], [0.296, 3.36, 23.037], [2.432, 0.493, 19.613], [2.046, 4.215, 20.327], [2.042, 4.771, 22.555], [5.839, 9.931, 18.382], [3.797, 8.609, 23.034], [2.046, 2.245, 22.746], [5.545, 7.496, 22.752], [2.042, 10.02, 22.55], [4.303, 5.895, 17.95], [9.229, 5.092, 20.483], [0.293, 9.979, 24.503], [0.296, 7.172, 24.563], [4.252, 0.34, 20.322], [8.305, 1.146, 19.903], [0.295, 8.608, 23.033], [3.218, 0.802, 17.717], [7.295, 3.365, 23.04], [9.158, 9.727, 20.227], [7.296, 7.173, 24.566], [3.796, 3.36, 23.037], [0.171, 3.425, 20.913], [5.847, 3.75, 16.166], [0.297, 1.92, 24.562], [9.044, 6.026, 24.14], [5.547, 2.247, 22.751], [7.265, 9.004, 20.835], [5.161, 0.318, 16.77], [5.546, 6.025, 24.141], [9.045, 2.248, 22.749], [0.294, 4.73, 24.508], [7.683, 4.254, 16.329], [9.924, 2.152, 19.383], [4.215, 9.422, 15.697], [2.045, 7.494, 22.748], [5.587, 4.515, 18.908], [7.294, 8.614, 23.037], [1.36, 8.682, 13.093], [6.902, 10.348, 10.209], [2.108, 9.043, 19.011], [10.497, 8.624, 15.43], [5.984, 2.094, 17.321], [5.151, 9.861, 13.842], [2.042, 9.09, 16.581], [9.561, 3.761, 16.581], [8.817, 10.388, 16.297], [6.6, 10.416, 15.421], [3.941, 6.416, 14.773], [7.745, 6.363, 20.418], [1.898, 2.493, 19.113], [9.814, 1.822, 17.425], [4.389, 1.278, 14.547], [1.609, 3.426, 14.779], [0.934, 4.076, 17.352], [5.942, 2.119, 19.796], [2.022, 4.104, 10.781], [0.63, 1.602, 14.099], [8.434, 3.728, 12.809], [5.841, 3.27, 14.233]]}, "structure_after_r2SCAN": {"cell_angstrom": [10.5, 10.5, 30.0], "elements": "O Si O O O O O O O O O O O Si Si Si O O Si Si O O O O Si Si O Si Si O Si O Si O O O O Si O Si Si O O O Si O O O O O Si O O O O O O O Si O Si O Si O O Si Si Si Si O O O Hf O O Hf Hf O O O O O O O O O O O O Hf O O O Hf O Hf O O O O O O Hf O Hf O O Hf Hf Hf O O Hf O O O Hf Hf O O O O Hf O Hf Hf O Hf O Hf O Hf O O Hf Hf O O O Hf O O O Hf O O O O O Zr Ac Zr Ac O Zr O O O O O O Ac O Zr Ac O", "tags": "0110011100010000110011011111000110010011100000101001011000011110001100111112112222211121222111121121222111221121222211221121212211222112221112121111111111111111111111", "positions_angstrom": [[9.02, 7.674, 6.316], [7.979, 7.819, 12.352], [3.183, 7.788, 11.08], [6.569, 7.898, 8.926], [5.704, 0.952, 7.967], [9.43, 7.826, 13.074], [6.544, 4.015, 11.734], [3.835, 2.803, 12.281], [7.184, 9.766, 6.378], [5.627, 4.313, 5.75], [6.888, 3.154, 7.634], [0.565, 4.852, 12.628], [9.786, 10.264, 6.275], [10.114, 6.482, 6.654], [3.222, 9.884, 6.596], [6.782, 3.162, 6.006], [7.448, 6.267, 12.471], [9.573, 9.287, 18.161], [4.653, 4.762, 7.015], [9.652, 3.538, 6.29], [5.575, 6.182, 10.588], [2.263, 5.959, 14.318], [3.261, 10.345, 8.148], [5.866, 2.294, 10.008], [6.037, 5.484, 11.971], [1.968, 7.79, 10.004], [1.673, 9.416, 9.939], [1.13, 4.847, 14.202], [9.175, 4.836, 8.912], [6.327, 1.685, 5.516], [5.993, 0.391, 6.444], [3.628, 10.169, 12.406], [10.55, 8.785, 13.714], [0.166, 2.249, 6.149], [3.303, 5.57, 6.591], [2.722, 1.596, 10.078], [5.41, 5.811, 7.981], [2.508, 6.942, 7.008], [4.128, 8.043, 13.458], [6.821, 1.293, 10.915], [7.617, 8.979, 9.583], [2.224, 7.022, 8.6], [3.272, 8.268, 6.516], [9.987, 6.098, 8.246], [8.67, 9.215, 6.806], [1.891, 0.118, 5.975], [8.31, 8.189, 10.813], [4.352, 3.371, 7.852], [5.93, 1.145, 12.369], [10.084, 5.055, 5.844], [0.534, 0.724, 6.678], [9.935, 4.547, 10.354], [1.067, 7.062, 6.296], [10.162, 10.359, 13.605], [8.237, 1.866, 11.323], [8.748, 9.251, 8.428], [8.274, 3.358, 5.434], [9.363, 3.619, 7.874], [5.638, 2.512, 8.441], [1.254, 2.13, 12.138], [5.02, 2.24, 13.26], [4.932, 5.561, 13.124], [0.849, 5.111, 11.036], [4.597, 10.316, 5.876], [0.81, 0.624, 8.308], [6.348, 6.304, 9.181], [2.524, 2.662, 11.309], [3.032, 8.689, 12.414], [2.168, 0.381, 9.197], [7.698, 5.417, 9.176], [6.867, 8.784, 12.988], [0.944, 6.69, 10.709], [2.172, 7.519, 20.202], [10.256, 5.064, 14.996], [9.364, 3.966, 18.632], [2.328, 0.735, 23.928], [6.328, 5.464, 20.349], [0.848, 5.868, 20.156], [4.077, 7.134, 24.36], [4.077, 9.941, 24.301], [7.576, 9.943, 24.308], [7.579, 1.884, 24.359], [4.078, 4.692, 24.306], [5.605, 7.091, 19.099], [9.626, 2.35, 14.713], [7.555, 3.786, 20.745], [9.318, 4.738, 22.352], [3.18, 5.819, 19.329], [9.326, 7.46, 22.544], [9.327, 0.738, 23.931], [5.826, 9.986, 22.347], [4.074, 3.468, 20.722], [3.373, 6.976, 16.627], [5.694, 9.01, 19.906], [0.479, 8.452, 20.748], [2.328, 5.986, 23.933], [3.993, 8.216, 20.797], [1.663, 0.941, 15.63], [9.316, 9.987, 22.346], [3.999, 3.884, 16.808], [7.575, 4.694, 24.314], [5.826, 4.738, 22.351], [5.829, 0.737, 23.932], [0.664, 0.481, 19.935], [2.412, 2.672, 16.712], [5.584, 5.768, 15.987], [4.077, 1.882, 24.358], [0.578, 3.323, 22.832], [2.688, 0.455, 19.457], [2.314, 4.171, 20.118], [2.325, 4.734, 22.35], [6.098, 9.918, 18.179], [4.079, 8.572, 22.83], [2.328, 2.207, 22.541], [5.828, 7.459, 22.547], [2.325, 9.983, 22.345], [4.55, 5.896, 17.783], [9.508, 5.065, 20.282], [0.575, 9.942, 24.298], [0.578, 7.134, 24.358], [4.516, 0.301, 20.136], [8.57, 1.08, 19.716], [0.578, 8.571, 22.828], [3.414, 0.762, 17.556], [7.578, 3.328, 22.835], [9.434, 9.673, 20.024], [7.579, 7.136, 24.361], [4.078, 3.323, 22.832], [0.436, 3.396, 20.729], [6.046, 3.741, 16.038], [0.579, 1.883, 24.357], [9.326, 5.988, 23.936], [5.83, 2.21, 22.546], [7.542, 8.944, 20.637], [5.29, 0.29, 16.594], [5.828, 5.987, 23.936], [9.328, 2.211, 22.544], [0.576, 4.692, 24.304], [7.885, 4.217, 16.19], [10.188, 2.102, 19.225], [4.365, 9.355, 15.534], [2.327, 7.457, 22.543], [5.871, 4.494, 18.69], [7.577, 8.576, 22.832], [1.547, 8.577, 13.094], [6.915, 10.315, 10.196], [2.374, 9.008, 18.863], [10.553, 8.561, 15.316], [6.169, 2.051, 17.12], [5.307, 9.853, 13.706], [2.124, 9.048, 16.441], [9.765, 3.719, 16.461], [8.938, 10.368, 16.132], [6.714, 10.434, 15.233], [4.126, 6.452, 14.674], [8.029, 6.327, 20.175], [2.13, 2.45, 18.943], [10.064, 1.78, 17.283], [4.48, 1.288, 14.481], [1.768, 3.387, 14.66], [1.163, 4.052, 17.222], [6.204, 2.076, 19.582], [2.117, 4.143, 10.68], [0.781, 1.533, 13.972], [8.567, 3.7, 12.757], [6.015, 3.225, 14.122]]}, "run_times": ["melt and quench of 2 cells with the learned potential PET-MAD, 64 runs (166 atoms): 3,029 to 5,940 s each on 4 vCPUs (AMD EPYC, Intel Xeon).", "r²SCAN relaxation, 128 runs (166 atoms): 300 to 3,095 s each on 16 vCPUs (AMD EPYC, Intel Xeon).", "HSE06 single point, 4 runs (166 atoms): 790 to 1,558 s each on 16 vCPUs (AMD EPYC, Intel Xeon)."]}